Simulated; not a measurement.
{"formula": "TlCeTe2", "space_group": "R-3m", "property": "Bader charges", "method": {"name": "r²SCAN+rVV10, with Bader's analysis of the density", "program": "our DFT code", "known_error": "In our tests on over 100 crystals, our DFT code's and VASP's mean charges of an element differed by 0.01 e in the median, and by about 0.3 e at most, in perchlorates, where our DFT code's match a calculation with all the electrons."}, "notes": ["A Bader charge is not an oxidation state: in a salt it's usually smaller, and in an alloy it also counts how the atoms share the space.", "Our own script averages the atoms' charges, and gives any maximum of the density on a bond between two like atoms of a non-metal or metalloid to those atoms.", "The values leave out spin–orbit coupling.", "The remaining notes are on the crystal's structure and ground state.", "r²SCAN leaves the 4f electron of trivalent Ce at the Fermi level, which can make an insulator a metal. A partly filled 4f shell has several states in r²SCAN, and a calculation can end in one that is up to 0.1 eV per atom above the lowest.", "r²SCAN+rVV10 can choose the wrong magnetic order, or give one to a crystal that really has none."], "caution": "The crystal's structure or ground state is in some doubt; see the notes after the results.", "values": {"mean_charges_e": {"Tl": 0.49, "Ce": 1.69, "Te": -1.09}, "mean_basin_volumes_Å3": {"Tl": 32.7, "Ce": 23.1, "Te": 45.5}}, "structure": {"cell": {"a": 4.591, "c": 24.121}, "sites": [["Tl", "3a", 0, 0, 0], ["Ce", "3b", 0, 0, 0.5], ["Te", "6c", 0, 0, 0.2411]], "relaxed_in": "r²SCAN+rVV10", "starting_structure": "a calculated one from the Open Quantum Materials Database"}, "ground_state": {"method": "r²SCAN+rVV10", "program": "our DFT code", "energy_above_hull_meV_per_atom": 0, "magnetic_order": "antiferromagnetic"}, "notes_on_the_results": {"notes": ["The remaining notes are on the crystal's structure and ground state.", "Beside the open 4f shell of trivalent Ce, the gap in r²SCAN+rVV10 usually opens at the 4f levels, and one of this size was typically a third of HSE06's in our tests."]}, "run_times": {"this_property": ["Our DFT code, r²SCAN+rVV10 single point with Bader charges (8 atoms, 968 k-points, spin-polarised): 4.2 min on 16 vCPUs (Intel Xeon)."]}}